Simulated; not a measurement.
{"formula": "SrHfSi3O9", "space_group": "P-6c2", "property": "point defect", "of": {"defect": "Sr vacancy"}, "method": {"name": "HSE06 supercell at one k-point, with the atoms held where r²SCAN left them after a search in PBEsol, and corrected for its size", "program": "VASP 6.6.1, with our DFT code for the band gap and the permittivities, and pydefect 0.10.1 for the correction", "known_error": "This sort of defect wasn't checked systematically, but donors' levels deeper than 0.1 eV were 0.3 eV from measured ones on average, and anion vacancies' 0.5 eV; it binds localised holes less deeply than our study in r²SCAN, by up to 2 eV in the widest gaps."}, "notes": ["Charges from +2 to −2 were calculated, in a supercell of 84 atoms whose images lie 10.0 Å apart. There, at one mean-value k-point, away from Γ, VASP relaxed nine defect structures with PBEsol, and then, with r²SCAN, the best at each charge that the defect held. A relaxation stops, often at its first step in the second functional, once it is predicted to gain under 4 meV more in the first or 8 meV in the second, and that gain is counted. One that runs out of steps may have up to 50 meV left. The size correction (after Kumagai and Oba) uses a static permittivity of 8.3.", "At a charge of 0 or above, the vacancy's holes can bond the anions around it in many ways. So further starting structures brought those anions together, or moved one towards the empty site. The most promising new structures, if any, were also relaxed in r²SCAN, and count where it finds them clearly lower. A still lower one isn't ruled out.", "The remaining notes are on the crystal's structure and ground state.", "The gap in r²SCAN is typically 20 to 30% too narrow, by our tests."], "caution": "Some of these results are doubtful; see the notes after them.", "structure": {"cell": {"a": 6.622, "c": 10.036}, "sites": [["Sr", "2a", 0, 0, 0], ["Hf", "2c", "1/3", "2/3", 0], ["Si", "6k", 0.4333, 0.052, 0.25], ["O", "6k", 0.419, 0.2912, 0.25], ["O", "12l", 0.0877, 0.394, 0.1157]], "relaxed_in": "r²SCAN", "starting_structure": "a guess, made by putting other elements into another crystal's structure, and relaxing or resizing it with learned potentials"}, "values": {"host_band_gap_eV": 6.54, "stable_charges": [0, -1, -2], "further_charges_may_be_stable": true, "transition_levels": [{"charges": "0/-1", "above_valence_band_eV": null, "below_conduction_band_eV": null}, {"charges": "-1/-2", "above_valence_band_eV": 0.88, "below_conduction_band_eV": 5.66}]}, "ground_state": {"method": "r²SCAN", "program": "our DFT code", "energy_above_hull_meV_per_atom": 2, "magnetic_order": "none"}, "notes_on_the_results": {"notes": ["VASP then ran HSE06 on two of the defect's structures and on the perfect cell, with the atoms held. Those are the states that were stable in r²SCAN or might become so, and the hybrid hasn't tested any other charge. The valence-band top is the perfect cell's highest level, moved by r²SCAN's step from its k-point to the true top, and the gap of 6.5 eV is HSE06's by our DFT code. These values leave out spin–orbit coupling, which hardly changes the ground state's gap.", "As the Fermi level rises through the gap, the defect's charge goes from 0 to −1, then −2. (0/−1) isn't settled: at a charge of 0, a further hole may well be held like the one before it, but this method can't show by how much. (−1/−2) lies 0.88 eV above the valence-band top and 5.66 eV below the conduction-band bottom. It isn't known whether the defect can turn positive.", "Counting from the valence-band top, the study from r²SCAN's energies, in the same gap, has (0/−1) not settled; (−1/−2) at 1.83 eV. That study's energy at a charge of −1 isn't plain r²SCAN's, whose self-interaction tends to spread a carrier. The trapped hole's energy is taken from its orbital, as calculated in the same structure without that carrier.", "At a charge of −2, its 6 nearest O (at first 2.64 Å away) move about 0.25 Å outwards. At a charge of −1, with one unpaired electron and 76% of the atoms' spin on one O, its 6 nearest O (at first 2.64 Å away) move about 0.25 Å outwards.", "With self-interaction taken out, the study in r²SCAN traps a hole 1.83 eV from the valence-band top, at a charge of −1. Methods can differ by half an eV or more on such a carrier, even on one structure.", "HSE06 often makes so wide a gap too narrow, by a few tenths of an eV or, in the widest, by over 2 eV, so levels may lie further from one edge or both than is given, and one just inside the true gap may be missed."]}, "run_times": {"this_property": ["Our DFT code, r²SCAN single point (28 atoms, 48 k-points): 16 s on 4 vCPUs (Intel Xeon).", "Our DFT code, HSE06 single point with band energies (28 atoms, 18 k-points, bands at 1 k-point): 89 s on 16 vCPUs (Intel Xeon).", "Our DFT code, r²SCAN single point with band energies (28 atoms, 75 k-points, bands at 4 k-points): 23 s on 4 vCPUs (Intel Xeon).", "Our DFT code, r²SCAN DFPT Γ-point phonons, permittivity and Born charges with their ground state (28 atoms, 48 k-points, further k-points of its own for the field's response): 80 s on 16 vCPUs (AMD EPYC).", "pydefect, finite-size charge corrections, 12 runs: 2 to 4 s each on 4 vCPUs, summing to 34 s.", "Its runs, timed or not, include those on the perfect crystal, and the semilocal search for the defect's structures."]}}